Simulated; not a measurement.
{"formula": "MgCdO2", "space_group": "Cm", "property": "refractive index and optical absorption", "method": {"name": "r²SCAN by independent particles, moved to HSE06's gap, without excitons, local fields, phonons or spin–orbit coupling", "program": "dft", "known_error": "In our tests on 54 crystals with direct gaps over 1.2 eV, it missed the refractive index measured below the gap by 3% on average, while Abbe numbers were about a quarter too high, and absorption near the edge was often only half the measured."}, "notes": ["The onsets share the error of HSE06's gap. In our tests on 31 oxides and halides of Zn, Cd, Ga, In, Ge, Sn or Sb, HSE06's gap was nearly always narrower than the measured one, by 0.55 eV on average.", "The remaining notes are on the crystal's structure and ground state.", "The gap of an oxide of Zn, Cd, In or tetravalent Sn in r²SCAN is often half the real one."], "caution": "The crystal's structure or ground state is in some doubt; see the notes after the results.", "values": {"refractive_index_at_long_wavelengths": 1.9, "electronic_permittivity": 3.61, "refractive_index_at_589_nm": 2.01, "refractive_index_at_589_nm_by_polarisation": {"at 24° from a": 1.99, "at 14° from c": 2.01, "along b": 2.01}, "birefringence_at_long_wavelengths": 0.025, "birefringence_at_589_nm": 0.022, "abbe_number": null, "onset_of_direct_absorption_at_1_per_μm_eV": 2.46, "onset_above_band_gap_eV": 0.04, "onset_of_direct_absorption_at_10_per_μm_eV": 3.26, "direct_absorption_at_589_nm_per_μm": 0, "efficiency_of_an_ideal_solar_cell_0.5_μm_thick_by_direct_absorption_percent": 12.6}, "structure": {"cell": {"a": 11.229, "b": 3.363, "c": 5.952, "beta": 99.67}, "sites": [["Mg", "2a", 0, 0, 0], ["Mg", "2a", 0.2581, 0, 0.7583], ["Cd", "2a", 0.5074, 0, 0.5137], ["Cd", "2a", 0.7488, 0, 0.2342], ["O", "2a", 0.0811, 0, 0.7308], ["O", "2a", 0.3088, 0, 0.4593], ["O", "2a", 0.549, 0, 0.1668], ["O", "2a", 0.8222, 0, 0.9148]], "relaxed_in": "r²SCAN", "starting_structure": "a calculated one from the Alexandria database"}, "ground_state": {"method": "r²SCAN", "program": "dft", "energy_above_hull_meV_per_atom": 121, "magnetic_order": "none"}, "notes_on_the_results": {"notes": ["Every transition is moved up by 0.96 eV, which makes the least direct gap 2.42 eV, as in HSE06. That is also its band gap.", "The transition across r²SCAN's least direct gap, at Γ, is allowed: its Kane energy 2|p|²/m is 1.29 eV, as a mean over polarisations.", "Some polarisation reaches 1 per μm at 2.42 eV, and at 2.81 eV all of them do, a spread of 0.39 eV. The first polarisation lies along b and the last at 35° from c, 90° apart.", "The mean index rises by 0.1496 from 656 to 486 nm, for an Abbe number of 6.7, which doesn't count, since the crystal absorbs at or near those wavelengths.", "Sunlight (AM1.5G) offers 7.2 mA/cm² above the band gap of 2.42 eV, of which a film 500 nm thick on a mirror, with no reflection at its front, absorbs 6.5. With only the radiative loss of a perfect absorber with that gap, a film's efficiency would be 12.6%.", "The remaining notes are on the crystal's structure and ground state.", "Another structure of this formula, one from OQMD in space group R-3m, lies 62 meV per atom below the crystal."]}, "run_times": {"this_property": ["HSE06 single point (8 atoms, 128 k-points): 19 s on 16 vCPUs (AMD EPYC).", "r²SCAN single point with independent-particle optics, 2 runs (8 atoms, 162 k-points): 17 s (1 k-point for the optics, 11 empty bands) and 4.5 min (25 empty bands) on 4 vCPUs (AMD EPYC).", "Together these used 24 vCPU-minutes."]}}